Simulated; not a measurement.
{"formula": "CdBi2", "space_group": "Pnnm", "property": "plasma frequency and Fermi velocity", "method": {"name": "r²SCAN+rVV10", "program": "The DFT code and BoltzTraP2 26.3.1", "known_error": "In our tests on 28 metals, its plasma frequencies missed the measured ones by 13% in the median and were mostly too high, most of all in the magnets Fe and FeSn, at 1.7 and 2.6 times the measured."}, "notes": ["BoltzTraP2 interpolated the bands from 500 irreducible k-points. The sums over the Fermi surface are at 300 K, without spin–orbit coupling. The plasma frequency is Drude's, unscreened. All electrons are taken to have one mean free path λ, which isn't calculated. Correlations that make electrons heavier are left out."], "values": {"plasma_frequency_eV": 5.91, "rms_fermi_velocity_1e5_m_per_s": 9.3, "resistivity_times_mean_free_path_1e-16_ohm_m2": 14.6, "lowest_plasma_frequency_eV": 4.6, "highest_plasma_frequency_eV": 7.81, "resistivity_times_mean_free_path_along_best_axis_1e-16_ohm_m2": 9.36, "resistivity_times_mean_free_path_along_worst_axis_1e-16_ohm_m2": 22.2}, "structure": {"cell": {"a": 7.193, "b": 7.53, "c": 3.378}, "sites": [["Cd", "2a", 0, 0, 0], ["Bi", "4g", 0.1555, 0.3642, 0]], "relaxed_in": "r²SCAN+rVV10", "starting_structure": "a calculated one from the Open Quantum Materials Database"}, "ground_state": {"method": "r²SCAN+rVV10", "program": "dft", "energy_above_hull_meV_per_atom": 77, "magnetic_order": "none"}, "notes_on_the_results": {"notes": ["The plasma frequency is 7.81 eV along c, 4.76 along a and 4.60 along b, with a root mean square of 5.91. On their own k-mesh, these sums have 0.47 states per eV and atom at the Fermi level.", "The resistivity times λ is 9.36 × 10⁻¹⁶ Ω m² along c, 18.8 along a and 22.2 along b, with a harmonic mean of 14.6.", "The remaining notes are on the crystal's structure and ground state.", "Another structure of this formula, one built by analogy with a form of CdAs₂, in space group I4_122, lies 10 meV per atom below the crystal."]}, "run_times": {"this_property": ["r²SCAN+rVV10 single point with band energies (6 atoms, 280 k-points, bands at 84 k-points): 17 s on 4 vCPUs (AMD EPYC).", "r²SCAN+rVV10 single point with band energies, 4 runs (6 atoms, 280 k-points): from 8 s (bands at 208 k-points) to 14 s (bands at 500 k-points) on 16 vCPUs (AMD EPYC), summing to 45 s.", "BoltzTraP2, band interpolation and Boltzmann transport, 3 runs (6 atoms): from 10 s (5 bands, 84 irreducible k-points) to 12 s (7 bands, 500 irreducible k-points) on 4 vCPUs (AMD EPYC), summing to 32 s.", "Together these used 15 vCPU-minutes."]}}